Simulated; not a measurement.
{"formula": "Zr2PSe2", "space_group": "R-3m", "property": "relaxed structure and formation energy", "method": {"name": "r²SCAN+rVV10", "program": "dft", "known_error": "On layered crystals in our tests, it missed measured formation enthalpies by 0.08 eV per atom and volumes by 1.9% on average. Its competing phases and elements may have used any of our builds. Put on one zero, their energies agreed within 0.13 meV per atom in nine of ten, but about one magnetic run in fifty ended in another state."}, "notes": ["A learned potential took the relaxation's first steps, and DFT finished it. No distortion of lower symmetry was looked for, except any that an order of spins or orbitals brings, so the crystal may be unstable against one.", "The hull is built from a list of measured and predicted phases of these elements, in the same method. Most of those were relaxed by a learned potential and then loosely by DFT, which in a few left the potential's cell as it was.", "In our tests the cohesive energies of 22 transition metals missed by 0.4 eV per atom on average, and a compound carries its elements' errors in proportion.", "The states at the Fermi level are averaged over about 0.1 eV.", "Our list of phases has no other structure of this formula, so none was compared."], "values": {"formation_energy_eV_per_atom": -1.566, "energy_above_hull_meV_per_atom": 5, "cohesive_energy_eV_per_atom": 5.75, "band_gap_eV": 0.0, "states_at_fermi_level_per_eV_per_atom": 0.3, "unenhanced_sommerfeld_coefficient_mJ_per_K2_per_mol_of_atoms": 0.71, "density_g_per_cm3": 5.5, "volume_Å3_per_atom": 22.4, "magnetic_order": "none", "dimensions_of_bonding": 2, "is_polar": false, "nearest_neighbours_Å": {"Zr–P": 2.64, "Zr–Se": 2.69}, "neighbours": {"Zr": "3 P at 2.64 Å and 3 Se at 2.69 Å [ZrP₃Se₃ octahedron]", "P": "6 Zr at 2.64 Å", "Se": "3 Zr at 2.69 Å"}, "shortest_distances_of_other_pairs_Å": {"Zr–Zr": 3.73}, "lowest_mixture_of_other_formulas": [{"formula": "ZrSe2", "space_group": "P-3m1", "share_of_atoms": 0.6, "formation_energy_eV_per_atom": -1.57, "structure_is_from": "the Materials Project"}, {"formula": "ZrP", "space_group": "P6_3/mmc", "share_of_atoms": 0.4, "formation_energy_eV_per_atom": -1.574, "structure_is_from": "the Materials Project"}], "energy_above_that_mixture_meV_per_atom": 5}, "structure": {"cell": {"a": 3.736, "c": 27.797}, "sites": [["Zr", "6c", 0, 0, 0.3882], ["P", "3a", 0, 0, 0], ["Se", "6c", 0, 0, 0.2206]], "relaxed_in": "r²SCAN+rVV10", "before_relaxation": {"source": "a calculated one, made by putting other elements into a structure from the Materials Project or the Crystallography Open Database and relaxing it with the learned potential PET-OMat", "space_group": "R-3m", "cell": {"a": 3.752, "c": 29.006}, "sites": [["Zr", "6c", 0, 0, 0.3857], ["P", "3a", 0, 0, 0], ["Se", "6c", 0, 0, 0.225]]}}, "notes_on_the_results": {"notes": ["Through its 3 P and 3 Se, Zr shares edges with 9 Zr, and corners with 3 Zr (Zr–P–Zr 180°).", "The strongest bonds, judged by their lengths, form layers, and the shortest contact between those is Se–Se at 3.69 Å.", "The formation energy is relative to ω-Zr (lower in r²SCAN+rVV10 than its usual form), black P (measured enthalpies usually start from red P or else from white P, which lies higher) and trigonal Se.", "No lower state came from starting with parallel spins."]}, "run_times": {"relaxation_and_ground_state": ["r²SCAN+rVV10 single point, 4 runs (5 atoms): from 4 s (432 k-points, light settings) to 9 s (432 k-points, spin-polarised, light settings) on 4 vCPUs (AMD EPYC), summing to 29 s.", "r²SCAN+rVV10 relaxation, 2 runs (5 atoms): 10 s (1,024 k-points, 6 steps) and 13 s (432 k-points, 7 steps) on 16 vCPUs (AMD EPYC).", "r²SCAN+rVV10 single point with band energies (5 atoms, 512 k-points, bands at 267 k-points): 7 s on 16 vCPUs (AMD EPYC).", "Together these used 9.9 vCPU-minutes."]}}